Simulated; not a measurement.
{"formula": "LaIr3Ga2", "space_group": "P6/mmm", "property": "Mössbauer parameters", "of": {"nucleus": "193Ir"}, "method": {"name": "r²SCAN", "program": "dft", "known_error": "These runs use's own PAW data, which differ from the ground state's."}, "notes": ["Spin–orbit coupling is left out, which can move the gradients at and beside Ir. In our tests it moved some heavy elements' by next to nothing, and Bi's in Bi₂Se₃ by over half.", "Where the asymmetry is near 1, the signs and Vzz's axis say little."], "structure": {"cell": {"a": 5.628, "c": 3.863}, "sites": [["La", "1a", 0, 0, 0], ["Ir", "3g", 0.5, 0, 0.5], ["Ga", "2c", "1/3", "2/3", 0]], "relaxed_in": "r²SCAN", "starting_structure": "a calculated one, made by putting other elements into a structure from the Materials Project or the Crystallography Open Database and relaxing it with the learned potential PET-OMat"}, "values": {"sites": {"Ir": {"isomer_shift_mm_per_s": -0.19, "quadrupole_splitting_mm_per_s": -2.77, "Vzz_1e21_V_per_m2": -16.0, "asymmetry": 0.87, "Vzz_axis": "at right angles to c"}}}, "ground_state": {"method": "r²SCAN", "program": "dft", "energy_above_hull_meV_per_atom": 0, "magnetic_order": "none"}, "notes_on_the_results": {"notes": ["The parameters are for atoms at rest. Velocities are for the γ ray of 73 keV. The splitting has the sign of eQVzz, for the ground level's tabulated quadrupole moment Q of +751 mb (Stone, IAEA, INDC(NDS)-0833, 2021).", "At Ir, a coarser mesh of k-points changes the quadrupole splitting by 0.17 mm/s.", "By Löwdin's projections in the DFT code, Ir's d orbitals hold 8.09 electrons, and dxy + dx²−y² − (dxz + dyz)/2 − dz² is +0.24, with z along the axis of Vzz. These counts move charge from anions to cations, so they compare only between sites with like neighbours, and to about 0.03 electron. A positive imbalance makes Vzz more positive, but uneven p orbitals, which aren't counted, often outweigh it.", "The isomer shift is against Ir metal, from the density at the nucleus by a straight line that is fitted to the measured shifts of 7 sites. So few sites make the known error itself unsure, and five of them are complex ions, which we calculated in salts of our own choice."]}, "run_times": {"this_property": ["r²SCAN single point with electric field gradients (6 atoms, 4,725 k-points): 54 s on 4 vCPUs (Intel Xeon).", "r²SCAN single point with electric field gradients on a coarser k-mesh as a check (6 atoms, 2,448 k-points): 30 s on 4 vCPUs (Intel Xeon).", "r²SCAN single point (6 atoms, 1,053 k-points): 17 s on 4 vCPUs (AMD EPYC).", "Together these used 6.7 vCPU-minutes."]}}